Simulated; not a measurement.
{"formula": "CaMg2In9", "space_group": "P4/mmm", "property": "optical response and colour of a metal", "method": {"name": "r²SCAN", "program": "dft", "known_error": "In our tests on 21 metals, its reflectance near 633 nm missed the measured one by 4 percentage points in the median, but by 19 to 28 in copper, TiN and AuAl₂, and in an earlier test by 38 in VN."}, "notes": ["The spectrum is that of independent particles, without local fields or spin–orbit coupling. The free electrons' damping isn't calculated, but taken as 0.1 eV. The transitions between bands are smeared by 0.1 eV, and their lifetimes, which would smooth peaks and dips, are left out.", "A reflectance is a flat surface's at normal incidence, and the colour is that of its mirror reflection in daylight. They and ε are means over polarisations. The film is free-standing and has that mean ε, and the sunlight is AM1.5G. The sphere is far smaller than the wavelength, and a value for a range is a mean over photon energy.", "The lowest plasmon is taken as the first energy at which ε₁ rises through zero with an ε₂ under 2, or under 5 if that zero is sharp. The strongest peak of energy loss can lie far higher. Over 8 eV ε₁ often grazes zero, so the plasmon can be many eV wide, and another zero could have counted. Its energy hasn't been tested against measurement."], "structure": {"cell": {"a": 4.637, "c": 13.832}, "sites": [["Ca", "1a", 0, 0, 0], ["Mg", "2g", 0, 0, 0.3335], ["In", "1c", 0.5, 0.5, 0], ["In", "2e", 0, 0.5, 0.5], ["In", "2h", 0.5, 0.5, 0.3355], ["In", "4i", 0, 0.5, 0.174]], "relaxed_in": "r²SCAN", "starting_structure": "a calculated one from the Alexandria database"}, "values": {"unscreened_plasma_energy_of_free_electrons_eV": 7.06, "least_unscreened_plasma_energy_over_polarisations_eV": 6.45, "polarisation_of_plasmon_and_onset": "across c", "lowest_plasmon_eV": 11.4, "interband_onset_eV": null, "reflectance_percent": {"450 nm": 84, "550 nm": 86, "633 nm": 88, "650 nm": 88}, "permittivity_at_633_nm": {"ε1": -35, "ε2": 15}, "interband_ε2": {"0.5 eV": 158, "0.75 eV": 111, "1 eV": 81, "1.25 eV": 50, "1.5 eV": 32, "2 eV": 14, "3 eV": 6.9, "5 eV": 1.8}, "plasmonic_quality_−ε1/ε2_at_633_nm": 2.2, "colour_CIELAB": {"L*": 94, "a*": 0, "b*": 2, "C*": 2}, "sunlight_absorbed_by_an_opaque_piece_percent": 13, "daylight_through_a_10_nm_film_percent": 18, "width_of_hyperbolic_range_eV": 0.0, "absorption_of_a_small_sphere_in_water_um2_per_um3": {"400 to 700 nm": 6.3, "700 to 1350 nm": 1.2}, "mean_interband_ε2_from_800_to_2500_nm": 81}, "ground_state": {"method": "r²SCAN", "program": "dft", "energy_above_hull_meV_per_atom": 26, "magnetic_order": "none"}, "notes_on_the_results": {"notes": ["The free electrons' plasma energy is 7.06 eV (7.3 across c and 6.4 along c). The plasmon is given for light polarised across c, where the crystal conducts best. With the transitions between bands, the lowest plasmon lies at 11.40 eV, where that polarisation's ε₁ rises through zero and ε₂, with the free electrons' part, is 0.10.", "For light polarised across c, the ε₂ of the transitions between bands is already over 1 at 0.3 eV, the lowest energy that is looked at, so no onset is given. A clear window, in which it stays under 1 just above the plasmon, is looked for only where the plasmon lies under 5 eV.", "The absorption of a small sphere of it in water has no strong, clear peak between 0.5 and 5 eV, but rises to 137 μm² per μm³ by 5 eV. The sphere's plasmon needs ε₁ near −3.5 and a small ε₂."]}, "run_times": {"this_property": ["r²SCAN single point with independent-particle optics (12 atoms, 196 k-points, 98-point k-mesh for the optics, 165 bands, k·p interpolation between the k-points): 2.0 min on 4 vCPUs (AMD EPYC)."]}}